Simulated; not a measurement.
{"formula": "Sc5Ru4Sn", "space_group": "P4/mmm", "property": "relaxed structure and formation energy", "method": {"name": "r²SCAN", "program": "dft", "known_error": "On alloys and other crystals with few anions or none in our tests, it missed measured formation enthalpies by 0.05 eV per atom and volumes by 1.5% on average. Its competing phases and elements may have used any of our builds. Put on one zero, their energies agreed within 0.13 meV per atom in nine of ten, but about one magnetic run in fifty ended in another state."}, "notes": ["A learned potential took the relaxation's first steps, and DFT finished it. No distortion of lower symmetry was looked for, except any that an order of spins or orbitals brings, so the crystal may be unstable against one.", "The values with spin–orbit coupling rest on a further run, with no atom moved. All the others leave it out.", "The hull is built from a list of measured and predicted phases of these elements, in the same method. Most of those were relaxed by a learned potential and then loosely by DFT, which in a few left the potential's cell as it was.", "In our tests the cohesive energies of 22 transition metals missed by 0.4 eV per atom on average, and a compound carries its elements' errors in proportion.", "The states at the Fermi level are averaged over about 0.1 eV.", "A label such as Sc1 counts that element's sites, in the structure's order.", "The formation energy is relative to hcp Sc (ferromagnetic in r²SCAN, unlike the real metal; the moments lower that metal by about 40 meV per Sc atom), hcp Ru and grey Sn.", "Our list of phases has no other structure of this formula, so none was compared.", "r²SCAN puts grey tin, the reference for Sn, about 0.1 eV per atom too far below white tin, the metal (against the real difference in Mehl et al., arXiv:2010.07168). So a metal's formation energy can be about 0.1 eV too high for each Sn atom, as our fit to measured intermetallics also finds, with a wide scatter. That changes its energy above the hull only where elemental Sn is a competing phase."], "structure": {"cell": {"a": 3.252, "c": 16.542}, "sites": [["Sc", "1a", 0, 0, 0], ["Sc", "2g", 0, 0, 0.1891], ["Sc", "2g", 0, 0, 0.3748], ["Ru", "2h", 0.5, 0.5, 0.0967], ["Ru", "2h", 0.5, 0.5, 0.2902], ["Sn", "1d", 0.5, 0.5, 0.5]], "relaxed_in": "r²SCAN", "before_relaxation": {"source": "a calculated one from the Open Quantum Materials Database", "space_group": "P4/mmm", "cell": {"a": 3.263, "c": 16.645}, "sites": [["Sc", "1a", 0, 0, 0], ["Sc", "2g", 0, 0, 0.1885], ["Sc", "2g", 0, 0, 0.3743], ["Ru", "2h", 0.5, 0.5, 0.0962], ["Ru", "2h", 0.5, 0.5, 0.2896], ["Sn", "1d", 0.5, 0.5, 0.5]]}}, "values": {"formation_energy_eV_per_atom": -0.621, "energy_above_hull_meV_per_atom": 16, "cohesive_energy_eV_per_atom": 5.48, "band_gap_eV": 0.0, "states_at_fermi_level_per_eV_per_atom": 0.44, "unenhanced_sommerfeld_coefficient_mJ_per_K2_per_mol_of_atoms": 1.04, "density_g_per_cm3": 7.1, "volume_Å3_per_atom": 17.5, "magnetic_order": "none", "formation_energy_with_spin_orbit_eV_per_atom": -0.619, "band_gap_with_spin_orbit_eV": 0.0, "states_at_fermi_level_with_spin_orbit_per_eV_per_atom": 0.45, "dimensions_of_bonding": 3, "is_polar": false, "nearest_neighbours_Å": {"Sc–Ru": 2.69, "Sc–Sn": 3.1}, "neighbours": {"Sc1": "8 Ru at 2.80 Å and 6 Sc (2 at 3.13 and 4 at 3.25 Å)", "Sc2": "8 Ru (4 at 2.76 and 4 at 2.84 Å) and 6 Sc (1 at 3.07, 1 at 3.13 and 4 at 3.25 Å)", "Sc3": "4 Ru at 2.69 Å, 5 Sc (1 at 3.07 and 4 at 3.25 Å) and 4 Sn at 3.10 Å", "Ru1": "8 Sc (4 at 2.76 and 4 at 2.80 Å) and 6 Ru (2 at 3.20 and 4 at 3.25 Å)", "Ru2": "8 Sc (4 at 2.69 and 4 at 2.84 Å), 5 Ru (1 at 3.20 and 4 at 3.25 Å) and 1 Sn at 3.47 Å", "Sn": "8 Sc at 3.10 Å, 4 Sn at 3.25 Å and 2 Ru at 3.47 Å"}, "lowest_mixture_of_other_formulas": [{"formula": "Sc6Ru5Sn", "space_group": "Immm", "share_of_atoms": 0.8, "formation_energy_eV_per_atom": -0.632, "structure_is_from": "Alexandria"}, {"formula": "Sc3Ru2Sn", "space_group": "P4/mmm", "share_of_atoms": 0.2, "formation_energy_eV_per_atom": -0.655, "structure_is_from": "OQMD"}], "energy_above_that_mixture_meV_per_atom": 16}, "notes_on_the_results": {"notes": ["The relaxed crystal is itself among the listed phases, one from OQMD.", "No lower state came from starting with parallel spins."]}, "run_times": {"relaxation_and_ground_state": ["The learned potential PET-MAD, first guess at the structure, which DFT may not use (10 atoms): 12 s on 4 vCPUs (AMD EPYC).", "r²SCAN single point, 5 runs (10 atoms): from 9 s (256 k-points, light settings) to 18 s (256 k-points, spin-polarised, light settings) on 4 vCPUs (AMD EPYC), summing to 70 s.", "r²SCAN relaxation (10 atoms, 256 k-points, 6 steps): 10 s on 16 vCPUs (AMD EPYC).", "r²SCAN single point with band energies (10 atoms, 288 k-points, bands at 141 k-points): 10 s on 16 vCPUs (AMD EPYC).", "r²SCAN single point with density of states (10 atoms, 98 k-points, 784-point k-mesh for the density of states): 12 s on 4 vCPUs (AMD EPYC).", "r²SCAN+SOC single point with density of states (10 atoms, 98 k-points, 784-point k-mesh for the density of states): 20 s on 16 vCPUs (AMD EPYC).", "Together these used 17 vCPU-minutes."]}}